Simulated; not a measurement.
{"material": "Pmmn Ag₃Sn(001) on P4/mbm Nb₃B₂(100)", "family": "joints between two conductors", "design": {"substrate": "Nb3B2", "film": "Ag3Sn", "fit": 1}, "method": "One abrupt interface between two stoichiometric slabs in vacuum, at 0 K, with the film strained to the substrate. Indices are on the axes of each space group's standard setting. Each crystal was relaxed beforehand in r²SCAN+rVV10 in VASP. The learned potential PET-MAD ranked its faces and endings, and with D3 chose the arrangement, and but for magnetic metals and some other magnets set the film's thinning and inner displacements and each slab's far face, which DFT holds as they are. r²SCAN+rVV10 in our DFT code (PAW, 480 eV, dipole correction) relaxed up to 6 Å on each side of the interface, and the same atoms of each slab alone, for up to three pairs of endings. The values are those of the pair with the highest work of separation less the cost of its two cuts, which is the potential's less what the bare slabs gain in DFT.", "check_against_measurements": {"summary": "The works were compared with published values for 30 pairs. The 6 pairs of solid elements, whose values rest on estimated surface energies, were 0.27 J/m² off (root mean square), but the 24 of a metal on a carbide, nitride or boride, mostly measured as liquid drops and then raised by 28% (the median by which the solid metals' calculated surface energies exceed their liquids' measured surface tensions), were 1.3 J/m² too high on average, and their differences hardly beat predicting none (1.15 against 1.26 J/m²). The work functions of 41 faces, nearly all of elements, were 0.31 eV off, and 0.11 eV too low on average. Works between other compounds, and the distance, are unchecked. About a fifth of the library was added after this comparison: most of its magnets, ordered alloys and semimetals, every crystal of over 24 atoms, and those with Pr, Nd or a noble gas.", "properties": {"work of separation": {"bar": "missed, with an error in a change of 1.18 J/m², against a bar of 0.45 and 1.44 for predicting no change", "least_change_taken_as_resolved": "1.45 J/m²"}, "contact potential": {"bar": "missed, with an error in a change of 0.41 eV, against a bar of 0.30 and 0.82 for predicting no change", "least_change_taken_as_resolved": "0.45 eV"}}}, "warnings": ["Nothing tests how far the two crystals would react in time, or whether this interface could be grown. Other faces, endings or oxygen contents can give very different values."], "caution": "Some of these results are doubtful; see the notes after them.", "substrate": {"formula": "Nb3B2", "space_group": "P4/mbm", "lattice_lengths_A": [6.195, 6.195, 3.289], "face": "(100)", "cells_in_the_ending": 1, "outer_planes_before_relaxing": "Nb, B at 0.5 Å, Nb at 1.1 Å, B at 1.8 Å", "on_the_relaxed_bare_face": "each element's outermost atom lies at a depth of 0.0 Å for Nb and 0.5 Å for B", "bare_work_function_eV": 3.96}, "film": {"formula": "Ag3Sn", "space_group": "Pmmn", "lattice_lengths_A": [4.764, 6.022, 5.165], "face": "(001)", "cells_in_the_ending": 1, "outer_planes_before_relaxing": "AgSn, Ag₂ at 0.9 Å, Ag₂ at 2.6 Å", "on_the_relaxed_bare_face": "each element's outermost atom lies at a depth of 0.0 Å for Sn and 0.2 Å for Ag", "note": "The lattice lengths are the unstrained crystal's, and the bare levels the strained film's.", "bare_work_function_eV": 4.41}, "fit": "2 cells of Ag₃Sn(001) on 3 of Nb₃B₂(100), with [010] along [010], in 61.1 Å² and 108 atoms; the film is strained by +3.6% and +2.9% in the plane and −3.8% along its normal", "values": {"work_of_separation_J_per_m2": 2.73, "shortest_distance_across_A": 2.35, "contact_potential_eV": 0.45}, "standard_errors": {}, "definitions": {"work_of_separation_J_per_m2": "The energy to part the interface into two relaxed slabs, with the film still strained.", "shortest_distance_across_A": "The shortest distance between an atom of the substrate and one of the film.", "contact_potential_eV": "The film's work function less the substrate's, on the bare faces that join."}, "search": ["the learned potential PET-MAD, with D3's dispersion, relaxed 30 placings of 3 pairs of endings, and has a work of separation of 2.89 J/m² for this one", "Nb₃B₂ ends, before relaxing and in one cell of its face, in Nb, B at 0.5 Å, Nb at 1.1 Å, B at 1.8 Å", "Ag₃Sn ends, before relaxing and in one cell of its face, in AgSn, Ag₂ at 0.9 Å, Ag₂ at 2.6 Å"], "other_endings": ["in the same DFT with Nb₃B₂ ending in Nb, B at 0.7 Å, Nb at 1.1 Å, Nb at 2.0 Å, which ranks 0.37 J/m² behind: contact potential +0.93 eV and work of separation 2.70 J/m², with a bare work function of 3.47 eV for Nb₃B₂ and Ag–B nearest across (its joined cell's furthest atom, of Ag, moved 1.62 Å; less sure, for a rearranged joined cell and the start of a reaction or of mixing)", "in the same DFT with Nb₃B₂ ending in B, Nb at 0.5 Å, Nb at 1.3 Å, B at 1.8 Å, which ranks 0.45 J/m² behind: contact potential −0.11 eV and work of separation 2.63 J/m², with a bare work function of 4.52 eV for Nb₃B₂ and Ag–B nearest across (its joined cell's furthest atom, of Sn, moved 2.06 Å; less sure, for a rearranged joined cell)"], "bonding": "shortest distance across 2.35 Å (Ag–B, the film's atom first); contacts within 1.17 times their covalent radii and 0.7 Å of both atoms' shortest: Ag–B 8.2 per nm² at 2.35–2.64 Å, Ag–Nb 19.6 per nm² at 2.79–3.42 Å, Sn–Nb 9.8 per nm² at 2.89–3.40 Å", "structure": {"cell_A": [[0.0, 6.195, 0.0], [-9.867, 0.0, 0.0], [0.0, 0.0, 40.32]], "symbols": "Nb B Nb B Nb Nb B Nb B Nb Nb B Nb B Nb Nb B Nb B Nb Nb B Nb B Nb Nb B Nb B Nb Nb B Nb B Nb Nb B Nb B Nb Nb B Nb B Nb Nb B Nb B Nb Nb B Nb B Nb Nb B Nb B Nb Sn Ag Ag Ag Ag Ag Ag Sn Sn Ag Ag Ag Ag Ag Ag Sn Sn Ag Ag Ag Ag Ag Ag Sn Sn Ag Ag Ag Ag Ag Ag Sn Sn Ag Ag Ag Ag Ag Ag Sn Sn Ag Ag Ag Ag Ag Ag Sn", "substrate_atoms": 60, "positions_from_the_learned_potential_A": [[-4.93, 0.94, 7.1], [-6.58, 5.63, 7.59], [-6.58, 3.1, 7.91], [-6.58, 0.74, 8.78], [-4.93, 5.1, 9.19], [-4.93, 2.0, 10.04], [-6.58, 3.75, 10.48], [-6.58, 0.01, 11.15], [-6.58, 2.44, 11.79], [-4.93, 4.2, 12.24], [-4.93, 1.11, 13.13], [-6.59, 5.54, 13.57], [-6.58, 3.1, 14.22], [-6.58, 0.64, 14.88], [-4.93, 5.1, 15.31], [-4.93, 2.0, 16.17], [-6.58, 3.82, 16.6], [-6.6, 6.19, 17.37], [-6.57, 2.53, 17.8], [-4.93, 4.14, 18.25], [-1.64, 0.94, 7.1], [-3.29, 5.63, 7.59], [-3.29, 3.1, 7.91], [-3.29, 0.74, 8.78], [-1.64, 5.1, 9.19], [-1.64, 2.0, 10.04], [-3.29, 3.75, 10.48], [-3.29, 0.01, 11.15], [-3.29, 2.44, 11.79], [-1.64, 4.2, 12.24], [-1.64, 1.11, 13.13], [-3.28, 5.54, 13.57], [-3.28, 3.1, 14.22], [-3.29, 0.64, 14.88], [-1.63, 5.1, 15.34], [-1.65, 1.99, 16.19], [-3.29, 3.82, 16.6], [-3.27, 6.19, 17.36], [-3.29, 2.53, 17.8], [-1.63, 4.07, 18.29], [-8.22, 0.94, 7.1], [-0.0, 5.63, 7.59], [-9.87, 3.1, 7.91], [-0.0, 0.74, 8.78], [-8.22, 5.1, 9.19], [-8.22, 2.0, 10.04], [-0.0, 3.75, 10.48], [-9.87, 0.01, 11.15], [-9.87, 2.44, 11.79], [-8.22, 4.2, 12.24], [-8.22, 1.11, 13.13], [-9.87, 5.55, 13.58], [-9.87, 3.1, 14.22], [-9.87, 0.65, 14.9], [-8.23, 5.1, 15.34], [-8.22, 1.98, 16.19], [-9.87, 3.82, 16.61], [-9.87, 0.04, 17.61], [-0.0, 2.5, 17.77], [-8.24, 4.06, 18.29], [-4.94, 3.12, 33.22], [-4.94, 0.02, 32.98], [-2.47, 4.62, 32.43], [-2.47, 1.62, 32.43], [-4.94, 4.62, 30.67], [-4.94, 1.62, 30.67], [-2.48, 3.12, 29.94], [-2.47, 0.02, 29.95], [-4.94, 3.12, 28.19], [-4.94, 0.02, 28.2], [-2.47, 4.67, 27.41], [-2.47, 1.57, 27.41], [-4.94, 4.67, 25.74], [-4.94, 1.57, 25.74], [-2.47, 3.12, 24.95], [-2.47, 0.02, 24.96], [-4.93, 3.1, 22.99], [-4.93, 0.15, 23.35], [-2.43, 4.73, 22.46], [-2.36, 1.5, 22.53], [-4.95, 5.19, 20.9], [-4.93, 1.23, 19.21], [-3.19, 3.0, 20.4], [-2.27, 0.17, 20.05], [-0.01, 3.12, 33.22], [-0.0, 0.02, 32.98], [-7.4, 4.62, 32.43], [-7.41, 1.62, 32.43], [-0.01, 4.62, 30.67], [-0.01, 1.62, 30.67], [-7.41, 3.12, 29.94], [-7.41, 0.02, 29.95], [-0.01, 3.12, 28.19], [-0.01, 0.02, 28.2], [-7.41, 4.67, 27.41], [-7.41, 1.57, 27.41], [-0.01, 4.67, 25.74], [-0.01, 1.57, 25.74], [-7.41, 3.12, 24.95], [-7.41, 0.02, 24.96], [-0.0, 3.12, 23.06], [-0.0, 0.01, 23.25], [-7.44, 4.72, 22.45], [-7.5, 1.5, 22.54], [-9.86, 4.83, 20.7], [-0.03, 2.09, 20.07], [-6.67, 2.99, 20.41], [-7.62, 0.2, 20.05]], "relaxed_positions_A": [[-4.93, 0.94, 7.1], [-6.58, 5.63, 7.59], [-6.58, 3.1, 7.91], [-6.58, 0.74, 8.78], [-4.93, 5.1, 9.19], [-4.93, 2.0, 10.04], [-6.58, 3.75, 10.48], [-6.58, 0.01, 11.15], [-6.58, 2.44, 11.79], [-4.93, 4.2, 12.24], [-4.93, 1.11, 13.13], [-6.58, 5.54, 13.59], [-6.58, 3.1, 14.22], [-6.58, 0.65, 14.89], [-4.93, 5.11, 15.33], [-4.93, 1.99, 16.2], [-6.57, 3.83, 16.6], [-6.6, 6.21, 17.36], [-6.57, 2.55, 17.85], [-4.93, 4.17, 18.29], [-1.64, 0.94, 7.1], [-3.29, 5.63, 7.59], [-3.29, 3.1, 7.91], [-3.29, 0.74, 8.78], [-1.64, 5.1, 9.19], [-1.64, 2.0, 10.04], [-3.29, 3.75, 10.48], [-3.29, 0.01, 11.15], [-3.29, 2.44, 11.79], [-1.64, 4.2, 12.24], [-1.64, 1.11, 13.13], [-3.28, 5.54, 13.59], [-3.29, 3.1, 14.22], [-3.29, 0.65, 14.89], [-1.63, 5.11, 15.35], [-1.65, 1.97, 16.21], [-3.3, 3.83, 16.6], [-3.27, 6.21, 17.36], [-3.29, 2.55, 17.85], [-1.63, 4.07, 18.3], [-8.22, 0.94, 7.1], [-0.0, 5.63, 7.59], [-9.87, 3.1, 7.91], [-0.0, 0.74, 8.78], [-8.22, 5.1, 9.19], [-8.22, 2.0, 10.04], [-0.0, 3.75, 10.48], [-9.87, 0.01, 11.15], [-9.87, 2.44, 11.79], [-8.22, 4.2, 12.24], [-8.22, 1.11, 13.13], [-9.87, 5.54, 13.6], [-9.87, 3.09, 14.23], [-9.87, 0.65, 14.92], [-8.23, 5.11, 15.35], [-8.21, 1.97, 16.21], [-9.87, 3.83, 16.61], [-9.87, 0.05, 17.59], [-0.0, 2.51, 17.81], [-8.24, 4.07, 18.3], [-4.93, 3.09, 33.29], [-4.93, -0.01, 33.05], [-2.46, 4.59, 32.51], [-2.47, 1.59, 32.5], [-4.93, 4.59, 30.75], [-4.93, 1.59, 30.75], [-2.47, 3.09, 30.01], [-2.47, -0.01, 30.03], [-4.93, 3.09, 28.26], [-4.93, -0.01, 28.28], [-2.47, 4.64, 27.48], [-2.47, 1.54, 27.48], [-4.93, 4.64, 25.82], [-4.93, 1.54, 25.82], [-2.47, 3.09, 25.02], [-2.47, -0.01, 25.04], [-4.93, 3.09, 22.98], [-4.93, 0.09, 23.45], [-2.41, 4.7, 22.52], [-2.36, 1.48, 22.59], [-4.94, 5.22, 20.96], [-4.93, 1.24, 19.23], [-3.19, 3.0, 20.45], [-2.3, 0.15, 20.08], [0.0, 3.09, 33.29], [0.0, -0.01, 33.05], [-7.4, 4.59, 32.51], [-7.4, 1.59, 32.5], [-0.0, 4.59, 30.75], [-0.0, 1.59, 30.75], [-7.4, 3.09, 30.01], [-7.4, -0.01, 30.03], [0.0, 3.09, 28.26], [0.0, -0.01, 28.28], [-7.4, 4.64, 27.48], [-7.4, 1.54, 27.48], [0.0, 4.64, 25.82], [0.0, 1.54, 25.82], [-7.4, 3.09, 25.02], [-7.4, -0.01, 25.04], [0.0, 3.09, 23.07], [0.0, -0.03, 23.33], [-7.46, 4.7, 22.51], [-7.5, 1.48, 22.59], [-9.87, 4.85, 20.71], [-0.01, 2.06, 20.12], [-6.68, 3.0, 20.45], [-7.57, 0.16, 20.08]], "largest_force_eV_per_A": 0.021}, "notes_on_the_results": {"warnings": ["The joined cell has rearranged, moving an atom of Ag in Ag₃Sn by 1.6 Å, and another search could end elsewhere.", "The crystals have begun to react or mix, and the values include that. These atoms have lost at least half of their shortest bonds to their own crystal, and are bonded to the other: 1 Ag of Ag₃Sn (from Ag to B)."]}, "run_times": ["structure search with the learned potential PET-MAD and D3 (108 atoms): 295 s on 16 vCPUs (AMD EPYC).", "r²SCAN+rVV10 relaxation of a slab in our DFT code, 7 runs (48 to 108 atoms): 53 to 336 s each on 16 vCPUs (AMD EPYC, Intel Xeon).", "r²SCAN+rVV10 single point of a slab in our DFT code, 7 runs (48 to 108 atoms): 24 to 305 s each on 16 vCPUs (AMD EPYC, Intel Xeon)."]}